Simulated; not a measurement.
{"film": "amorphous HfSiO₄", "guest": "Rh", "method": "Plane-wave PAW DFT in our DFT code, at Γ, in fixed periodic cells with one added atom of the guest. Many starts were proposed by a learned potential, and r²SCAN found every structure here, with a cutoff of 330 eV, coarse grids and a held total spin. Energies are single points at those structures, with a free spin and the program's search for lower electronic states, in r²SCAN, r²SCAN+rVV10 and PBEsol at 570 eV, and in HSE06 and DD-PBE0 at 510 eV. (The cutoffs are smooth, and the program's warnings quote their upper ends, 10% higher.) Another method may prefer another site, spin or path than r²SCAN's. DD-PBE0 is PBE0 with 1/ε∞ of exact exchange, here 0.33. A full shell with a wide gap was tested for a magnetic state only in r²SCAN. There is no spin–orbit coupling, and no thermal or zero-point term. A cell's highest filled and lowest empty Kohn–Sham levels are given where they lie at the guest, shifted for its images, which can put them outside the gap.", "cells": "The film is modelled by 6 periodic cells, with no surface, which were chosen from 8 for a low energy, a wide gap and few dangling bonds. First the learned potential PET-MAD-S 1.6 quenched them from the melt at a median rate of about 70 K/ps, with springs to keep hot anions from pairing. r²SCAN, in an earlier build of our DFT code, then aged each by keeping whichever of over 100 local disturbances lowered it, and r²SCAN+rVV10 relaxed it to zero stress. This record uses 3 of them.", "check_against_measurements": "We found no measured energy of solution or charge level to check these against. Ten ions' bonds in silica, two silicate glasses and As₂Se₃ were a mean of 3.7% from those in X-ray absorption, and mostly too long, which missed our mark of 3%. The measured ions have compensating charges nearby, which these lack, and six are in a glass of another composition.", "known_errors": "Cells scatter by a median 0.14 eV, and in 10 trials another seed's first search moved the stablest energy by a mean of 0.15 eV (each about 6% of a typical one), and at worst by 0.65 eV. In cells four times as large, 9 energies at charge +1 moved by a mean of 0.02 eV (about 1%), 16 at +2 by 0.10 eV (2%), and 10 at higher charges by 0.25 eV (5%), and at worst by 0.53 eV. About a tenth of charged sites have a potential that is centred away from the guest, and can be further off. VASP's r²SCAN, at the same structures, differed from 21 energies of solution by a mean of 0.04 eV (1.5%). A search twice as hard found a site over 0.1 eV lower for 16 of 81 charges, and ended that much higher for 3. Real films have rarer and deeper sites, and other defects, than a few small cells do, and their density may differ.", "film_alone": {"atoms_in_a_cell": {"Hf": 18, "O": 72, "Si": 18}, "density_g_per_cm3": 5.52, "r²SCAN_permittivity_at_Γ_as_a_median_of_three_cells": {"static": 8.7, "optical": 3.03}, "gap_at_Γ_eV": {"r²SCAN": 4.81, "r²SCAN+rVV10": 4.77, "PBEsol": 4.25, "HSE06": 5.96, "DD-PBE0": 7.52}}, "definitions": "An energy of solution is that of moving one atom from its own crystal (fcc Rh, relaxed in each semilocal method on a dense mesh), or from the vacuum, to the lowest site found in a cell. Any electrons go to or from the middle of that method's gap. A real contact sets another Fermi level, and each eV higher adds the charge × 1 eV, so a negative energy needn't mean that the metal dissolves. A charge is the whole cell's, and needn't be the guest's oxidation state. Its images are corrected by Kumagai and Oba's scheme. Charges from −1 to +3 were tried. A learned potential relaxed over 100 starts in a cell, in its voids and its bonds, and at each charge r²SCAN relaxed the lowest few and some others. In cell 1 r²SCAN also started from low sites found there for Zr, Mg and Ga. In cell 2 r²SCAN also started from low sites found there for Au, Sb and Na. In cell 3 r²SCAN also started from low sites found there for Mg, Sb and Zn. The guest replaces no atom, so a slow reaction with the film could end lower. A charge has values only if r²SCAN leaves no loose electron, hole or spin in the film in at least half of the cells, though the film's own bonds may take up or give a pair of electrons. A level under 0 or over the gap lies in a band. Two of the film's atoms count as bonded up to 0.33 Å over their covalent radii's sum, unless both are Si, Ge, B or P and they share two or more N, O or C neighbours. A bond is listed as broken or made only if their distance also changes by over 0.5 Å, and a metal's contacts with metals, Si or Ge aren't listed.", "stablest_charge_at_mid-gap": {"r²SCAN": "+1", "r²SCAN+rVV10": "+1", "PBEsol": "0", "HSE06": "+1", "DD-PBE0": "+1"}, "its_mean_energy_of_solution_eV": {"from_its_crystal": {"r²SCAN": 2.28, "r²SCAN+rVV10": 2.22, "PBEsol": 3.04}, "from_the_free_atom": {"r²SCAN": -3.12, "r²SCAN+rVV10": -3.57, "PBEsol": -3.63, "HSE06": -2.76, "DD-PBE0": -2.9}}, "references'_moments_μB": {"the_free_atom": 3.0}, "mean_charge_levels_over_the_valence_edge_eV": {"r²SCAN": {"+3/+2": 0.7, "+2/+1": 1.94, "+1/0": 2.65, "0/−1": 2.97}, "r²SCAN+rVV10": {"+3/+2": 0.7, "+2/+1": 1.94, "+1/0": 2.63, "0/−1": 2.96}, "PBEsol": {"+3/+2": 0.73, "+2/0": 1.99, "0/−1": 2.34}, "HSE06": {"+3/+2": 1.3, "+2/+1": 2.76, "+1/0": 3.61, "0/−1": 3.93}, "DD-PBE0": {"+3/+2": 2.03, "+2/+1": 3.57, "+1/0": 4.69, "0/−1": 4.97}}, "methods_agree_on": {"the_stablest_charge": false, "the_sign_from_its_crystal": true, "the_sign_from_the_free_atom": true}, "by_charge": {"−1": {"mean_from_its_crystal_eV": {"r²SCAN": 3.1, "r²SCAN+rVV10": 3.04, "PBEsol": 3.26}, "mean_from_the_free_atom_eV": {"r²SCAN": -2.31, "r²SCAN+rVV10": -2.75, "PBEsol": -3.42, "HSE06": -1.18, "DD-PBE0": -0.76}, "r²SCAN_lowest_sites": {"cell 1": {"from_its_crystal_eV": 3.05, "charge_correction_in_that_eV": 0.1, "film's_bonds_changed": {"broken": {"Hf–O": 3, "Si–O": 1}, "made": {"Hf–O": 3}}, "neighbours_Å": "O 2.10, O 2.17, Hf 2.52, Hf 2.62, O 2.67", "guest's_Bader_charge_e": -0.25, "cell's_moment_μB": 0, "highest_filled_level": {"over_the_film's_valence_edge_eV": 2.29, "share_on_the_guest": 0.64}, "lowest_empty_level": {"over_the_film's_valence_edge_eV": 5.04, "share_on_the_guest": 0.28}, "atoms_within_3.6_Å_of_the_guest_xyz": "O 1.96 0.59 -0.50; O -2.12 -0.46 0.07; Hf -0.38 1.74 1.79; Hf 0.56 -2.04 1.54; O 0.93 -2.46 -0.44; O -1.90 2.20 0.34; O -0.77 -1.67 -2.35; Si -2.79 1.01 -0.37; Hf 2.70 0.29 1.33; O 1.22 0.51 2.73; Si 0.74 -2.21 -1.99; Si 2.27 0.37 -2.10; O -1.13 -1.26 2.68; O 1.14 2.79 1.28; O 1.78 -1.08 -2.55; O -1.17 -3.20 1.03; O 2.74 -1.68 1.54"}, "cell 2": {"from_its_crystal_eV": 2.94, "charge_correction_in_that_eV": 0.16, "film's_bonds_changed": {"broken": {"Hf–O": 1}}, "neighbours_Å": "O 1.99, O 2.10, Hf 2.52, Hf 2.59, Hf 2.92", "guest's_Bader_charge_e": -0.18, "cell's_moment_μB": 0, "highest_filled_level": {"over_the_film's_valence_edge_eV": 2.69, "share_on_the_guest": 0.76}, "atoms_within_3.6_Å_of_the_guest_xyz": "O 0.48 0.58 -1.84; O -1.03 -0.47 1.77; Hf -2.27 -1.06 0.26; Hf -1.36 1.63 -1.48; O 1.99 1.81 0.61; Hf 0.23 2.74 0.97; O -2.95 0.62 -0.64; O -1.82 2.43 0.52; Si -0.86 0.57 3.00; O 3.07 -1.04 -0.30; O -1.62 -2.92 -0.02; O -0.07 1.92 2.76; O -0.06 3.26 -0.97; O 0.80 -3.26 -0.94"}, "cell 3": {"from_its_crystal_eV": 3.3, "charge_correction_in_that_eV": 0.15, "film's_bonds_changed": {"broken": {"Hf–O": 1}}, "neighbours_Å": "O 2.01, O 2.11", "guest's_Bader_charge_e": -0.31, "cell's_moment_μB": 0, "highest_filled_level": {"over_the_film's_valence_edge_eV": 2.82, "share_on_the_guest": 0.77}, "atoms_within_3.6_Å_of_the_guest_xyz": "O -1.66 -1.06 -0.42; O 1.89 0.91 -0.20; Hf 0.75 2.46 -0.97; Hf -2.21 0.74 -1.52; Hf -0.73 -2.06 -1.98; O -0.70 -0.15 -2.89; Hf -2.70 -0.52 1.28; O 2.55 -1.65 0.32; Si 3.04 -0.15 0.34; O -0.04 -3.09 -0.14; O 1.32 -2.00 -2.16; O -1.02 2.41 -1.97; O -3.32 0.88 0.11; O 0.56 -1.06 3.34"}}}, "0": {"mean_from_its_crystal_eV": {"r²SCAN": 2.53, "r²SCAN+rVV10": 2.47, "PBEsol": 3.04}, "mean_from_the_free_atom_eV": {"r²SCAN": -2.88, "r²SCAN+rVV10": -3.32, "PBEsol": -3.63, "HSE06": -2.13, "DD-PBE0": -1.97}, "r²SCAN_lowest_sites": {"cell 1": {"from_its_crystal_eV": 2.52, "film's_bonds_changed": {"broken": {"Hf–O": 2, "Si–O": 1}, "made": {"Hf–O": 3}}, "neighbours_Å": "O 2.15, O 2.18, O 2.27, Hf 2.69", "guest's_Bader_charge_e": 0.14, "cell's_moment_μB": 1.0, "guest's_Hirshfeld_moment_μB": 0.82, "highest_filled_level": {"over_the_film's_valence_edge_eV": 1.63, "share_on_the_guest": 0.59}, "lowest_empty_level": {"over_the_film's_valence_edge_eV": 3.55, "share_on_the_guest": 0.65}, "atoms_within_3.6_Å_of_the_guest_xyz": "O 2.04 0.60 -0.31; O -2.10 -0.57 0.17; O 0.84 -2.10 -0.21; Hf -0.37 1.64 2.11; O -1.76 2.03 0.56; Hf 0.63 -2.03 1.86; O -0.75 -1.63 -2.26; Si 0.76 -2.11 -1.83; Si -2.74 0.93 -0.19; Si 2.37 0.40 -1.91; O 1.19 0.27 2.81; O 1.83 -1.02 -2.39; Hf 2.81 0.26 1.50; O -1.09 -1.19 2.85; O 1.15 2.69 1.60; O -2.80 1.12 -1.82"}, "cell 2": {"from_its_crystal_eV": 2.38, "film's_bonds_changed": {"broken": {"Hf–O": 3}, "made": {"Hf–O": 1}}, "neighbours_Å": "O 2.12, O 2.17, O 2.51, Hf 2.56", "guest's_Bader_charge_e": 0.24, "cell's_moment_μB": 1.0, "guest's_Hirshfeld_moment_μB": 0.92, "highest_filled_level": {"over_the_film's_valence_edge_eV": 1.92, "share_on_the_guest": 0.81}, "lowest_empty_level": {"over_the_film's_valence_edge_eV": 3.64, "share_on_the_guest": 0.76}, "atoms_within_3.6_Å_of_the_guest_xyz": "O 0.51 -1.58 1.31; O -0.86 1.42 -1.40; O -0.61 1.50 1.92; Hf -1.65 -0.53 -1.88; O 2.02 -1.55 -1.08; Hf 0.51 -2.73 -0.32; O -2.82 0.91 0.71; Si -2.19 1.10 2.18; O -0.81 -2.20 -2.31; Si -1.46 2.91 -1.45; O -3.19 -1.31 -1.04"}, "cell 3": {"from_its_crystal_eV": 2.67, "film's_bonds_changed": {"broken": {"Hf–O": 1}}, "neighbours_Å": "O 2.15, O 2.18, O 2.46, Hf 2.58", "guest's_Bader_charge_e": 0.2, "cell's_moment_μB": 1.0, "guest's_Hirshfeld_moment_μB": 0.92, "highest_filled_level": {"over_the_film's_valence_edge_eV": 2.2, "share_on_the_guest": 0.79}, "lowest_empty_level": {"over_the_film's_valence_edge_eV": 3.87, "share_on_the_guest": 0.76}, "atoms_within_3.6_Å_of_the_guest_xyz": "O -1.37 -0.06 -1.66; O 0.62 -0.27 2.07; O 0.12 -2.20 -1.10; Hf -2.56 0.30 0.10; Si -0.84 -0.96 2.37; O 2.57 -0.74 -0.84; O -1.06 -2.32 1.56; O -2.03 0.15 2.28; O 1.99 1.81 -1.65; Si 3.04 0.78 -0.93; Hf -0.57 -1.35 -3.05; Hf -1.50 -3.04 -0.21; O -3.07 -1.67 -0.32"}}}, "+1": {"mean_from_its_crystal_eV": {"r²SCAN": 2.28, "r²SCAN+rVV10": 2.22, "PBEsol": 3.33}, "mean_from_the_free_atom_eV": {"r²SCAN": -3.12, "r²SCAN+rVV10": -3.57, "PBEsol": -3.35, "HSE06": -2.76, "DD-PBE0": -2.9}, "r²SCAN_lowest_sites": {"cell 1": {"from_its_crystal_eV": 2.21, "charge_correction_in_that_eV": 0.19, "film's_bonds_changed": {"broken": {"Hf–O": 2}, "made": {"Hf–O": 3}}, "neighbours_Å": "O 2.26, O 2.28, O 2.35, O 2.39", "guest's_Bader_charge_e": 0.73, "cell's_moment_μB": 2.0, "guest's_Hirshfeld_moment_μB": 1.77, "highest_filled_level": {"over_the_film's_valence_edge_eV": 2.19, "share_on_the_guest": 0.88}, "lowest_empty_level": {"over_the_film's_valence_edge_eV": 4.32, "share_on_the_guest": 0.72}, "atoms_within_3.6_Å_of_the_guest_xyz": "O 1.83 -1.25 -0.46; O 0.05 0.55 2.21; O -0.29 -0.38 -2.30; O 0.78 2.11 -0.80; O -2.61 0.51 -1.44; O -0.03 -2.69 1.44; Si -1.59 0.56 -2.68; O -2.90 -1.26 0.45; Si -0.94 1.88 2.43; Si 0.15 3.37 -0.01; Si 3.14 -0.46 -1.16; Si 1.35 0.06 3.10; O -0.26 3.02 1.51; Hf 1.90 -2.68 0.94; O 2.27 -1.14 2.40; O 2.65 0.70 -2.24; O -0.96 2.02 -2.77; Si -0.20 -1.86 -3.04; O -2.48 1.70 1.98"}, "cell 2": {"from_its_crystal_eV": 2.38, "charge_correction_in_that_eV": 0.17, "film's_bonds_changed": "none", "neighbours_Å": "O 2.27, O 2.28, O 2.31, O 2.39", "guest's_Bader_charge_e": 0.73, "cell's_moment_μB": 2.0, "guest's_Hirshfeld_moment_μB": 1.74, "highest_filled_level": {"over_the_film's_valence_edge_eV": 1.19, "share_on_the_guest": 0.86}, "lowest_empty_level": {"over_the_film's_valence_edge_eV": 3.46, "share_on_the_guest": 0.81}, "atoms_within_3.6_Å_of_the_guest_xyz": "O -0.65 0.96 -1.95; O -1.94 0.02 1.19; O 2.12 -0.70 -0.57; O 0.89 2.19 0.31; O 1.13 -0.91 2.53; Hf 2.49 1.48 -0.50; O -0.05 -2.87 -1.14; Si -1.79 0.92 2.54; Hf 2.70 -1.36 1.51; O -0.98 2.28 2.39; O -2.45 -2.42 -0.39; Hf -0.74 3.33 0.73"}, "cell 3": {"from_its_crystal_eV": 2.26, "charge_correction_in_that_eV": 0.19, "film's_bonds_changed": "none", "neighbours_Å": "O 2.24, O 2.25, O 2.48, O 2.63", "guest's_Bader_charge_e": 0.74, "cell's_moment_μB": 2.0, "guest's_Hirshfeld_moment_μB": 1.78, "highest_filled_level": {"over_the_film's_valence_edge_eV": 1.89, "share_on_the_guest": 0.86}, "lowest_empty_level": {"over_the_film's_valence_edge_eV": 3.65, "share_on_the_guest": 0.86}, "atoms_within_3.6_Å_of_the_guest_xyz": "O -0.29 -0.77 2.08; O -0.27 0.81 -2.08; O 2.18 -1.17 -0.06; O 0.22 -2.07 -1.61; O -2.17 1.32 0.90; Hf -1.05 1.09 2.51; O 0.47 2.88 -0.74; O 0.45 2.17 2.08; Si 1.79 -2.23 -1.26; Hf -0.82 -1.02 -2.95; Si 0.13 2.36 -2.24"}}}, "+2": {"mean_from_its_crystal_eV": {"r²SCAN": 2.75, "r²SCAN+rVV10": 2.67, "PBEsol": 3.31}, "mean_from_the_free_atom_eV": {"r²SCAN": -2.66, "r²SCAN+rVV10": -3.12, "PBEsol": -3.36, "HSE06": -2.54, "DD-PBE0": -2.71}, "r²SCAN_lowest_sites": {"cell 1": {"from_its_crystal_eV": 2.57, "charge_correction_in_that_eV": 0.45, "film's_bonds_changed": {"broken": {"Hf–O": 4}, "made": {"Hf–O": 5}}, "neighbours_Å": "O 1.97, O 2.06, O 2.15, O 2.22, O 2.23", "guest's_Bader_charge_e": 1.01, "cell's_moment_μB": 1.0, "guest's_Hirshfeld_moment_μB": 0.84, "highest_filled_level": {"over_the_film's_valence_edge_eV": 1.03, "share_on_the_guest": 0.7}, "lowest_empty_level": {"over_the_film's_valence_edge_eV": 2.95, "share_on_the_guest": 0.75}, "atoms_within_3.6_Å_of_the_guest_xyz": "O 1.07 1.49 -0.70; O -1.14 -1.36 1.05; O 0.66 0.71 1.93; O -0.07 -0.55 -2.15; O 1.87 -1.16 0.39; Si -1.04 -2.80 0.29; Hf -1.04 -0.17 2.82; Hf 1.56 2.34 1.12; Hf 1.49 0.78 -2.56; O -1.57 -2.58 -1.21; Si -1.07 -1.84 -2.55; Si 1.92 -2.75 -0.04; O 0.46 -3.37 0.28; Hf 2.45 -0.68 2.31"}, "cell 2": {"from_its_crystal_eV": 2.86, "charge_correction_in_that_eV": 0.58, "film's_bonds_changed": {"broken": {"Hf–O": 3}, "made": {"Hf–O": 2}}, "neighbours_Å": "O 2.04, O 2.10, O 2.16, O 2.25", "guest's_Bader_charge_e": 1.13, "cell's_moment_μB": 1.0, "guest's_Hirshfeld_moment_μB": 0.96, "highest_filled_level": {"over_the_film's_valence_edge_eV": 0.38, "share_on_the_guest": 0.7}, "lowest_empty_level": {"over_the_film's_valence_edge_eV": 1.77, "share_on_the_guest": 0.87}, "atoms_within_3.6_Å_of_the_guest_xyz": "O -1.22 1.36 -0.91; O -1.79 -0.77 0.79; O 1.61 0.88 -1.14; O 1.39 -1.28 1.23; O -0.27 0.02 -2.93; Si -1.49 1.05 -2.51; Hf -3.06 0.85 -0.01; Si 2.76 1.66 -0.25; O -1.41 -2.43 -1.65; O 3.03 0.76 1.08; Si 0.90 -2.78 1.74; Si 2.99 -0.79 1.45"}, "cell 3": {"from_its_crystal_eV": 2.81, "charge_correction_in_that_eV": 0.75, "film's_bonds_changed": "none", "neighbours_Å": "O 2.07, O 2.08, O 2.14, O 2.35, O 2.36", "guest's_Bader_charge_e": 1.08, "cell's_moment_μB": 1.0, "guest's_Hirshfeld_moment_μB": 0.86, "highest_filled_level": {"over_the_film's_valence_edge_eV": 0.58, "share_on_the_guest": 0.75}, "lowest_empty_level": {"over_the_film's_valence_edge_eV": 2.38, "share_on_the_guest": 0.62}, "atoms_within_3.6_Å_of_the_guest_xyz": "O -0.33 1.22 -1.64; O -1.59 -1.26 -0.48; O 1.19 1.70 0.51; O 0.43 -1.68 1.58; O 0.84 -1.39 -1.71; O -2.87 0.74 0.75; Si -3.05 -0.64 -0.07; Hf 0.16 3.05 -0.71; Hf -0.77 -2.56 -1.91; Hf 0.30 0.26 -3.32; Si 2.80 1.68 0.89; O 3.20 0.15 1.28; O 2.25 0.58 -2.60"}}}, "+3": {"mean_from_its_crystal_eV": {"r²SCAN": 4.45, "r²SCAN+rVV10": 4.35, "PBEsol": 4.7}, "mean_from_the_free_atom_eV": {"r²SCAN": -0.95, "r²SCAN+rVV10": -1.44, "PBEsol": -1.97, "HSE06": -0.86, "DD-PBE0": -0.98}, "r²SCAN_lowest_sites": {"cell 1": {"from_its_crystal_eV": 3.83, "charge_correction_in_that_eV": 1.4, "film's_bonds_changed": {"broken": {"Hf–O": 3}, "made": {"Hf–O": 3}}, "neighbours_Å": "O 1.97, O 2.04, O 2.06, O 2.06, O 2.19, O 2.22", "guest's_Bader_charge_e": 1.36, "cell's_moment_μB": 0, "highest_filled_level": {"over_the_film's_valence_edge_eV": -0.45, "share_on_the_guest": 0.55}, "lowest_empty_level": {"over_the_film's_valence_edge_eV": 1.8, "share_on_the_guest": 0.58}, "atoms_within_3.6_Å_of_the_guest_xyz": "O 1.36 -1.20 -0.75; O -0.85 0.50 -1.78; O 0.52 -0.33 1.96; O 1.54 1.24 -0.56; O -1.82 1.13 0.49; O -1.52 -1.29 0.97; Si -1.60 1.76 -1.04; Si -0.29 -1.78 2.04; Si -2.63 -0.06 1.36; Hf 3.09 -0.12 -0.83; O -0.62 3.01 -0.91; Si 1.17 -2.22 -2.18; O 0.77 -2.90 1.53; O 0.09 -3.14 -1.38; O 1.68 2.55 1.65; O 3.19 -0.86 1.18; Hf 2.19 0.57 2.73; O 0.77 -1.06 -3.31; Hf 1.27 3.30 -0.38"}, "cell 2": {"from_its_crystal_eV": 5.05, "charge_correction_in_that_eV": 1.38, "film's_bonds_changed": {"broken": {"Hf–O": 3}, "made": {"Hf–O": 2}}, "neighbours_Å": "O 1.93, O 2.02, O 2.05, O 2.25", "guest's_Bader_charge_e": 1.45, "cell's_moment_μB": 2.0, "guest's_Hirshfeld_moment_μB": 1.5, "highest_filled_level": {"over_the_film's_valence_edge_eV": -0.89, "share_on_the_guest": 0.54}, "lowest_empty_level": {"over_the_film's_valence_edge_eV": -0.04, "share_on_the_guest": 0.7}, "atoms_within_3.6_Å_of_the_guest_xyz": "O -1.60 -0.67 0.84; O -1.23 1.38 -0.82; O 1.56 0.90 -0.99; O 1.39 -1.25 1.26; O -0.26 0.01 -2.79; Si -1.50 1.05 -2.44; O -1.43 -2.39 -1.55; Si 2.75 1.70 -0.14; Hf -3.14 0.94 0.02; O 3.02 0.81 1.19; Si 0.92 -2.76 1.80; Si 3.00 -0.75 1.54"}, "cell 3": {"from_its_crystal_eV": 4.47, "charge_correction_in_that_eV": 1.67, "film's_bonds_changed": {"made": {"Hf–O": 1}}, "neighbours_Å": "O 1.97, O 2.01, O 2.03, O 2.13, O 2.22", "guest's_Bader_charge_e": 1.39, "cell's_moment_μB": 0, "highest_filled_level": {"over_the_film's_valence_edge_eV": -0.56, "share_on_the_guest": 0.61}, "lowest_empty_level": {"over_the_film's_valence_edge_eV": 1.21, "share_on_the_guest": 0.61}, "atoms_within_3.6_Å_of_the_guest_xyz": "O 0.82 -1.16 -1.36; O -1.53 -1.21 -0.47; O -0.33 1.26 -1.56; O 1.18 1.69 0.55; O 0.43 -1.56 1.52; O -2.64 0.80 0.81; Si -2.98 -0.57 0.02; Hf 0.20 3.15 -0.64; Hf -0.70 -2.49 -1.96; Hf 0.31 0.35 -3.26; Si 2.79 1.69 0.96; O 2.26 0.62 -2.58; O 3.19 0.18 1.40; Si 1.58 -2.76 1.61"}}}}, "run_times": ["the guest's starting places, by geometry alone, 3 runs: 9 to 10 s each on 4 vCPUs (AMD EPYC).", "relaxations with a learned potential, and not DFT, 30 runs (109 atoms): 5 to 17 s each on one shared H100.", "relaxations at each charge, in r²SCAN at the searches' cutoff, in our DFT code, 3 runs (109 atoms): 4,330 to 6,447 s each on 16 vCPUs (AMD EPYC, AMD EPYC 9755, Intel Xeon 6975P-C).", "relaxations at each charge, in r²SCAN at the searches' cutoff, in our DFT code, 16 runs (109 atoms): 707 to 2,614 s each on 4 vCPUs (AMD EPYC, AMD EPYC 9755, Intel Xeon).", "relaxations of the film with the guest taken out, in r²SCAN at the searches' cutoff, in our DFT code, 6 runs (108 atoms): 293 to 1,058 s each on 4 vCPUs (AMD EPYC, AMD EPYC 9755).", "single points in r²SCAN, with the search for lower states, in our DFT code, 2 runs (108 atoms): 211 to 327 s each on 8 vCPUs (AMD EPYC 9755).", "single points in r²SCAN, then r²SCAN+rVV10, then PBEsol, with the search for lower states, in our DFT code, 18 runs (108 to 109 atoms): 161 to 1,510 s each on 8 vCPUs (AMD EPYC, AMD EPYC 9755, Intel Xeon).", "single points in HSE06, then DD-PBE0, with the search for lower states, in our DFT code, 3 runs (108 atoms): 18 to 23 s each on one H200.", "single points in HSE06, then DD-PBE0, with the search for lower states, in our DFT code, 15 runs (109 atoms): 34 to 80 s each on one H100.", "the free atom in r²SCAN, in our DFT code (1 atoms): 34 s on 8 vCPUs (AMD EPYC).", "the free atom in r²SCAN+rVV10, in our DFT code (1 atoms): 91 s on 8 vCPUs (Intel Xeon).", "the free atom in PBEsol, in our DFT code (1 atoms): 21 s on 8 vCPUs (AMD EPYC).", "the free atom in HSE06, in our DFT code (1 atoms): 59 s on 8 vCPUs (Intel Xeon).", "the free atom in DD-PBE0, in our DFT code (1 atoms): 63 s on 8 vCPUs (AMD EPYC).", "the guest's own crystal, relaxed in r²SCAN, in our DFT code (1 atoms): 12 s on 8 vCPUs (AMD EPYC).", "the guest's own crystal, relaxed in r²SCAN+rVV10, in our DFT code (1 atoms): 25 s on 8 vCPUs (Intel Xeon).", "the guest's own crystal, relaxed in PBEsol, in our DFT code (1 atoms): 13 s on 8 vCPUs (AMD EPYC)."]}